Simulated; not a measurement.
{"formula": "Sn2Te3", "space_group": "Pnma", "property": "surface energy and work function", "of": {"face": "(0 0 1)", "termination": "Te, with Sn at 0.47 Å beneath it as cut"}, "method": {"name": "r²SCAN+rVV10 on a slab", "program": "dft"}, "notes": ["The cut breaks 4.8 Sn–Te (3.03 Å) bonds per nm², besides 9.6 Sn–Te (3.70 Å) contacts, for the two new faces together.", "The slab is bare and stoichiometric. A learned potential (PET-OMat) chose its cut and starting positions, from which r²SCAN+rVV10 relaxed it.", "The values leave out spin–orbit coupling."], "caution": "Some of these results are doubtful; see the notes after them.", "structure": {"cell": {"a": 9.668, "b": 4.292, "c": 16.143}, "sites": [["Sn", "4c", 0.0138, 0.25, 0.2051], ["Sn", "4c", 0.3013, 0.25, 0.9322], ["Te", "4c", 0.0024, 0.25, 0.3926], ["Te", "4c", 0.1919, 0.25, 0.7658], ["Te", "4c", 0.3897, 0.25, 0.5045]], "relaxed_in": "r²SCAN+rVV10", "starting_structure": "a guess, made by putting other elements into another crystal's structure, and relaxing or resizing it with learned potentials", "slab": {"atoms": 20, "thickness_A": 16.1, "surface_cell": {"a": 4.29, "b": 9.67, "gamma": 90.0}}}, "values": {"surface_energy_J_per_m2": null, "work_function_eV": null}, "ground_state": {"method": "r²SCAN+rVV10", "program": "dft", "energy_above_hull_meV_per_atom": 42, "magnetic_order": "none"}, "notes_on_the_results": {"notes": ["More than 3.5 Å below the face, neighbouring atoms move 0.9 Å against each other as the slab relaxes, so it may no longer be a piece of this crystal. So its figures are unreliable, and none is given as a value.", "The remaining notes are on the crystal's structure and ground state.", "Another structure of this formula, one from Alexandria in space group R-3m, lies 42 meV per atom below the crystal."], "on_the_method": {"known_error": "None applies, since it gives no value."}}, "run_times": {"this_property": ["The learned potential PET-OMat, first guess at the structure, which DFT may not use (20 atoms): 13 s on 4 vCPUs (AMD EPYC).", "The learned potential PET-OMat, screening and relaxations of candidate slabs, 3 runs (at most 112 atoms): from 31 s (1 face) to 4.0 min (14 faces) on 16 vCPUs (Intel Xeon), summing to 5.5 min.", "r²SCAN+rVV10 relaxation in a fixed cell, 4 runs (cell with vacuum): from 77 s (20 atoms, 36 k-points, 10 steps) to 3.1 min (40 atoms, 18 k-points, 7 steps) on 16 vCPUs (AMD EPYC), summing to 8.2 min.", "r²SCAN+rVV10 single point, 7 runs: from 44 s (20 atoms, 78 k-points, cell with vacuum) to 1.8 min (40 atoms, 39 k-points, cell with vacuum) on 16 vCPUs (AMD EPYC), summing to 7.8 min.", "Together these used 5.7 vCPU-hours.", "These runs were for 4 cuts of its faces together."]}}